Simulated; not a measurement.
{"formula": "Ca5P3F", "space_group": "P6_3/mcm", "property": "phonon spectrum", "method": {"name": "harmonic phonons by finite displacements in r²SCAN", "program": "Our DFT code for the forces and phonopy 4.13 for the interpolation, with our own scripts for the force constants and sums", "known_error": "In our tests of r²SCAN, 11 of 136 crystals with a measured structure had an imaginary mode, and in 7 crystals whose lowest mode was at 20i to 73i cm⁻¹, VASP's lay within 9 cm⁻¹ of it."}, "notes": ["The force constants are from frozen waves at 4 distinct wavevectors, on a superlattice that is at least 13 Å across.", "The LO–TO splitting is from Born charges and ε∞ found by perturbation theory in our DFT code with r²SCAN.", "The optical frequencies at Γ are without the shift of the longitudinal modes.", "The zone's boundary is listed only where a wave doubles the cell.", "The dispersion's lines are in the reciprocal axes of the conventional cell, and run from Γ up to the wave that doubles the primitive cell. A point with * is interpolated, which is least sure for the lowest branches, and can make a real mode imaginary. At ζ = 0 the longitudinal modes have their shift for that direction.", "A negative frequency is an imaginary one."], "caution": "Some of these results are doubtful; see the notes after them.", "values": {"has_imaginary_modes": true, "most_imaginary_frequency_cm-1": -40, "most_imaginary_at": "M", "highest_frequency_cm-1": 370, "optical_frequencies_at_gamma_cm-1": [-31, -31, 8, 77, 79, 79, 99, 115, 115, 136, 136, 151, 151, 151, 152, 152, 157, 157, 162, 162, 164, 173, 185, 185, 187, 211, 211, 211, 211, 218, 225, 225, 231, 234, 243, 244, 244, 244, 248, 248, 251, 274, 275, 275, 284, 293, 293, 294, 294, 309, 309], "highest_longitudinal_frequency_at_gamma_cm-1": 370, "frequencies_at_zone_boundary_cm-1": {"M": [-40, 51, 54, 59, 71, 83, 88, 90, 101, 104, 106, 109, 129, 135, 140, 142, 149, 149, 153, 156, 156, 160, 165, 168, 170, 182, 190, 197, 201, 202, 203, 208, 210, 217, 218, 218, 220, 229, 234, 244, 249, 257, 265, 265, 275, 281, 284, 285, 297, 298, 298, 312, 332, 358], "L": [60, 60, 63, 63, 72, 72, 108, 108, 110, 110, 121, 121, 140, 140, 147, 147, 149, 149, 163, 163, 164, 164, 174, 174, 183, 183, 185, 185, 192, 192, 193, 193, 219, 219, 220, 220, 226, 226, 233, 233, 262, 262, 266, 266, 272, 272, 278, 278, 289, 289, 310, 310, 316, 316], "A": [70, 70, 70, 70, 86, 86, 86, 86, 86, 86, 116, 116, 135, 135, 135, 135, 173, 173, 173, 173, 175, 175, 176, 176, 176, 176, 180, 180, 180, 180, 191, 191, 222, 222, 238, 238, 238, 238, 244, 244, 266, 266, 272, 272, 272, 272, 277, 277, 282, 282, 298, 298, 298, 298]}, "dispersion_cm-1": {"(ζ, 0, 0)": {"ζ = 0": [-31, -31, 0, 0, 0, 8, 77, 79, 79, 99, 115, 115, 136, 136, 151, 151, 151, 152, 157, 157, 162, 162, 164, 169, 173, 185, 187, 190, 211, 211, 211, 211, 218, 225, 231, 234, 238, 243, 244, 244, 244, 248, 248, 251, 274, 275, 284, 289, 293, 293, 294, 309, 309, 370], "ζ = 1/4*": [-37, 23, 32, 46, 53, 73, 78, 82, 84, 100, 115, 120, 123, 126, 148, 148, 152, 152, 152, 152, 159, 160, 162, 168, 182, 185, 191, 193, 205, 206, 209, 213, 216, 217, 222, 224, 226, 232, 238, 245, 248, 250, 258, 267, 273, 280, 286, 288, 290, 294, 296, 313, 320, 365], "ζ = 1/2": [-40, 51, 54, 59, 71, 83, 88, 90, 101, 104, 106, 109, 129, 135, 140, 142, 149, 149, 153, 156, 156, 160, 165, 168, 170, 182, 190, 197, 201, 202, 203, 208, 210, 217, 218, 218, 220, 229, 234, 244, 249, 257, 265, 265, 275, 281, 284, 285, 297, 298, 298, 312, 332, 358]}, "(ζ, ζ, 0)": {"ζ = 0": [-31, -31, 0, 0, 0, 8, 77, 79, 79, 99, 115, 115, 136, 136, 151, 151, 151, 152, 157, 157, 162, 162, 164, 169, 173, 185, 187, 190, 211, 211, 211, 211, 218, 225, 231, 234, 238, 243, 244, 244, 244, 248, 248, 251, 274, 275, 284, 289, 293, 293, 294, 309, 309, 370], "ζ = 1/3*": [-38, 56, 56, 66, 74, 74, 96, 96, 101, 103, 103, 109, 123, 130, 130, 145, 149, 149, 153, 157, 157, 164, 174, 175, 175, 183, 183, 197, 197, 198, 204, 205, 205, 215, 219, 219, 223, 226, 226, 250, 250, 252, 264, 276, 277, 277, 287, 287, 290, 295, 295, 320, 345, 345], "ζ = 1/2": [-40, 51, 54, 59, 71, 83, 88, 90, 101, 104, 106, 109, 129, 135, 140, 142, 149, 149, 153, 156, 156, 160, 165, 168, 170, 182, 190, 197, 201, 202, 203, 208, 210, 217, 218, 218, 220, 229, 234, 244, 249, 257, 265, 265, 275, 281, 284, 285, 297, 298, 298, 312, 332, 358]}, "(0, 0, ζ)": {"ζ = 0": [-31, -31, 0, 0, 0, 77, 79, 79, 99, 115, 115, 118, 136, 136, 151, 151, 151, 152, 152, 157, 157, 162, 162, 164, 173, 185, 185, 211, 211, 211, 211, 218, 225, 225, 231, 234, 243, 244, 244, 244, 248, 248, 251, 261, 274, 275, 275, 284, 293, 293, 294, 294, 309, 309], "ζ = 1/4*": [29, 29, 48, 48, 62, 83, 83, 88, 94, 108, 108, 130, 141, 141, 142, 142, 150, 150, 150, 162, 162, 168, 172, 172, 182, 183, 183, 195, 195, 200, 200, 213, 217, 230, 230, 239, 241, 243, 243, 245, 257, 259, 259, 265, 273, 276, 276, 280, 288, 289, 294, 294, 305, 305], "ζ = 1/2": [70, 70, 70, 70, 86, 86, 86, 86, 86, 86, 116, 116, 135, 135, 135, 135, 173, 173, 173, 173, 175, 175, 176, 176, 176, 176, 180, 180, 180, 180, 191, 191, 222, 222, 238, 238, 238, 238, 244, 244, 266, 266, 272, 272, 272, 272, 277, 277, 282, 282, 298, 298, 298, 298]}}, "density_of_states": {"bin_width_cm-1": 20, "percent_of_modes": [0, 1, 3, 6, 5, 7, 5, 10, 9, 10, 8, 8, 7, 8, 8, 4, 1, 1, 0], "percent_imaginary": 0.8}, "mean_frequency_cm-1": null, "zero_point_energy_meV_per_atom": null, "vibrational_entropy_J_per_K_mol_atoms": null, "isochoric_heat_capacity_J_per_K_mol_atoms": null}, "structure": {"cell": {"a": 8.237, "c": 6.509}, "sites": [["Ca", "4d", "1/3", "2/3", 0], ["Ca", "6g", 0.2468, 0, 0.25], ["P", "6g", 0.6086, 0, 0.25], ["F", "2b", 0, 0, 0]], "relaxed_in": "r²SCAN", "starting_structure": "a calculated one from the Open Quantum Materials Database"}, "ground_state": {"method": "r²SCAN", "program": "our DFT code", "energy_above_hull_meV_per_atom": 0, "magnetic_order": "none"}, "notes_on_the_results": {"notes": ["There are imaginary modes at 2 of the 4 wavevectors that were calculated. The lowest calculated mode is 40i cm⁻¹ at M. It has 89% of its kinetic energy on Ca, and moves the atoms mostly along c. Ca moves furthest. So the crystal would distort at 0 K, unless zero-point motion prevents it. Heat can make such a structure stable, which harmonic phonons can't show.", "The sums over the modes don't count as values, since they need every mode to be real. With every imaginary mode, which is 0.8% of all, taken as a real one of the same size, the sums over the zone give a mean frequency of 188 cm⁻¹, a zero-point energy of 35.0 meV per atom, and at 298 K an entropy of 31.1 and a heat capacity of 23.1 J/(K·mol of atoms).", "The remaining notes are on the crystal's structure and ground state.", "At its size, the gap in r²SCAN is typically 20 to 40% too narrow, by our tests, and can be under half the real one."]}, "run_times": {"this_property": ["Our DFT code, r²SCAN single point (18 atoms, 96 k-points): 21 s on 4 vCPUs (Intel Xeon).", "Our DFT code, r²SCAN single point, 29 runs: from 15 s (18 atoms, 96 k-points) to 50 s (36 atoms, 48 k-points) on 16 vCPUs (AMD EPYC), summing to 15 min.", "Our DFT code, r²SCAN DFPT permittivity and Born charges with their ground state (18 atoms, 80 k-points, 252-point k-mesh for the density and further k-points of its own for the field's response): 65 s on 16 vCPUs (AMD EPYC).", "phonopy, phonon spectrum and thermal properties from given force constants (18 atoms): 4 s on 4 vCPUs (AMD EPYC).", "phonopy, phonon density of states from given force constants (18 atoms): 3 s on 4 vCPUs (AMD EPYC).", "phonopy, phonon dispersion from given force constants (18 atoms): 2 s on 4 vCPUs (AMD EPYC).", "Together these used 4.4 vCPU-hours."]}}